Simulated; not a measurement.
{"step": "AlH(CH3)2* → Al(CH3)2* + H*", "face": "θ-CuAl₂(101)", "about": "Part of a network of reactions for the thermal atomic layer deposition of CuAl2 on itself. The slab was cut from the crystal at rev-vdW-DF2's lattice (a = 6.044, c = 4.870 Å), and is 6.3 Å thick, with its lowest 42% of atoms held and Al and Cu outermost. In rev-vdW-DF2 its surface energy is 20% above that of the lowest face that was tried, (001), at chemical potentials midway between those of the film's equilibria with its two neighbouring solids. In rev-vdW-DF2's tests of this slab with Cl, CO and an adatom, a finer k-mesh than the energies' moved an energy of adsorption by up to 0.03 eV (2.5%), a wider cell (where the site was the same) by 0.01 eV (1.1%), and more held layers by 0.11 eV (10.4%), where the percentages are of those energies' mean size. By rev-vdW-DF2's static energies this ending would take up more Al even at the film's Al-poor limit, so a lone fragment here binds to a face that would probably be partly covered. The film is taken to be this form of the crystal, though it may grow in another, or be amorphous.", "method": "Plane-wave PAW DFT in our DFT code. rev-vdW-DF2 made the structures and vibrations, from starts that learned potentials proposed, and r²SCAN+rVV10, optB88-vdW and RPBE are single points on those structures. optB88-vdW is close kin to rev-vdW-DF2, so their agreement shows little, and RPBE has no dispersion, so it binds large fragments too weakly. A star marks what is adsorbed. Each fragment is alone in its cell on a clean face, where a film that grows is crowded and rough. Energies are electronic, with no zero-point energy unless they say so. The slab is Al48Cu24, with its lowest 30 atoms held, in a cell of 1.41 nm² by 22.5 Å, with a dipole correction. Its k-mesh is 2×2 shifted for structures and 3×3 shifted for energies, which are extrapolated from a Gaussian smearing of 0.2 eV. Each energy had a search for lower electronic states. rev-vdW-DF2's also tested for a magnet, and the other methods have spin only where it found one. Wavenumbers are with the slab held still, so by the reduced mass the stretch of a bond to one of its atoms is too low, by up to about half where that atom is much the lighter. Reactants and products are each at their lowest found, and apart, from runs that aren't among those timed here. For a metal complex that any cycle doses, a whole silane, H2, O2, O3 and N2O, that is only among the forms in which it lands from the gas. Free molecules and solids were relaxed in rev-vdW-DF2 too, in cells and meshes of their own, and each method has one cutoff for them and the slab. Atoms count as bonded within 1.22 times the sum of their covalent radii plus 0.1 Å, and hollows of different stacking aren't told apart.", "search": "The learned potential PET-MAD began 18 scans and 40 guesses with the bonds half made, and refined the lowest, which it also tried at 24 other places. Another learned potential climbed from 32 copies of the lowest tops. DFT tried 3 of the lowest paths, and a lower one may exist. Moves between sites and conformers are taken to be faster than the step. One calculator jumped between all these structures, which is the likely cause of any warning on its trajectory's energy.", "known_errors": ["Against 15 barriers of small molecules on Ru, Rh, Ir and NiAl, derived from measurements (three are those of functionals that match molecular beams, one of them RPBE), the mean absolute error was 0.41 eV (46% of the mean size) in rev-vdW-DF2, 0.50 (55%) in r²SCAN+rVV10, 0.35 (39%) in optB88-vdW and 0.16 (18%) in RPBE. On average rev-vdW-DF2 put the 7 from the gas 0.56 eV (77%) too low, the 5 splittings on the surface 0.29 eV (31%) too low and the 3 recombinations 0.28 eV (22%) too high. In rev-vdW-DF2, 29 differences between them of over 0.2 eV (0.87 on average) were 58% off, and 86% had the right sign. So rev-vdW-DF2 missed our pass mark (0.2 eV and 25%, with differences under 50% off and 85% right in sign). RPBE met it. Trends between faces are barely tested. No measured case had a halogen, a precursor or a large ligand, or was on Mo or a silicide.", "In all 26 whole reactions that were checked against tabulated enthalpies (of metal halides, carbonyls and RuO₄), all four methods put the way from the gaseous precursor to the film too far uphill, by a mean 1.6 to 1.9 eV a molecule (47% to 57% of the mean size). Their spread doesn't show this error, and how it's shared among the steps is unknown.", "A random 162 steps were searched again on PET-MAD alone, about three times as hard and from another seed. In rev-vdW-DF2 its top was over 0.1 eV lower (about 14% of a typical barrier) in 24, and that much higher in 11. Only 10 of the lower ones were converged saddles that lead to the products, and those were at most 0.5 eV lower.", "As a test of the program alone, VASP made r²SCAN+rVV10 single points on the same structures for 1099 steps of smaller fragments without spin. Its barriers differed from our DFT code's by a mean 0.004 eV (0.6% of their mean size), and by at most 0.03."], "outcome": "The top is a saddle that was converged on DFT's forces, with a negative curvature along its mode. DFT relaxations from its two sides gave the structures before and after it. Those could stop at 0.05 eV/Å, so either may be a shelf and no true minimum.", "top_above_the_reactants_eV": {"rev-vdW-DF2": 0.13, "r²SCAN+rVV10": 0.11, "optB88-vdW": 0.13, "RPBE": 0.13, "range": "0.02 eV, 16% of their mean size (0.02 eV without RPBE)"}, "top_above_the_free_molecule_eV": {"rev-vdW-DF2": -1.24, "r²SCAN+rVV10": -1.55, "optB88-vdW": -1.25, "RPBE": -0.63, "range": "0.92 eV, 79% of their mean size (0.31 eV without RPBE)", "signs": "agree"}, "reaction_energy_eV": {"rev-vdW-DF2": -0.11, "r²SCAN+rVV10": -0.16, "optB88-vdW": -0.08, "RPBE": -0.16, "range": "0.08 eV, 63% of their mean size (0.08 eV without RPBE)", "signs": "agree"}, "rates": {"about": "By transition-state theory, at kT/h over the highest in free energy of the top and the two sides, with no tunnelling, diffusion or count of equivalent paths. Where two fragments meet, a constant is per site, and is to be multiplied by both coverages. The adsorbate's atoms vibrate harmonically on a rigid slab, with imaginary modes and those under 50 cm⁻¹ raised to that, which understates the entropy of what is loosely bound.", "°C": [200, 300, 400], "forward": {"rev-vdW-DF2_zero_point_change_to_the_top_eV": -0.05, "rev-vdW-DF2_prefactor_over_the_top_at_300_°C_per_s": "2.3e+13", "log10_rate_constant_per_s": {"rev-vdW-DF2": [12.5, 12.7, 12.9], "r²SCAN+rVV10": [12.7, 12.9, 13.0], "optB88-vdW": [12.4, 12.7, 12.8], "RPBE": [12.5, 12.7, 12.9], "range": [0.3, 0.2, 0.2], "range_without_RPBE": [0.3, 0.2, 0.2]}}, "backward": {"rev-vdW-DF2_zero_point_change_to_the_top_eV": -0.03, "rev-vdW-DF2_prefactor_over_the_top_at_300_°C_per_s": "5.6e+12", "log10_rate_constant_per_s": {"rev-vdW-DF2": [10.4, 10.9, 11.2], "r²SCAN+rVV10": [10.1, 10.6, 11.0], "optB88-vdW": [10.7, 11.1, 11.4], "RPBE": [9.9, 10.5, 10.8], "range": [0.8, 0.6, 0.6], "range_without_RPBE": [0.6, 0.5, 0.4]}}, "from_the_gas": {"about": "Of an ideal gas that is trapped at every collision, and then either leaves or takes this step, on 15 sites a nm².", "collisions_per_site_and_s_at_10_Pa": [11000.0, 9600.0, 8900.0], "log10_chance_per_collision": {"rev-vdW-DF2": [0.0, 0.0, 0.0], "r²SCAN+rVV10": [0.0, 0.0, 0.0], "optB88-vdW": [0.0, 0.0, 0.0], "RPBE": [0.0, 0.0, 0.0], "range": [0.0, 0.0, 0.0], "range_without_RPBE": [0.0, 0.0, 0.0]}}}, "in_rev-vdW-DF2": {"apart": {"AlH(CH3)2*": "Al to 1 Al and 1 Cu; H to 1 Al", "Al(CH3)2*": "Al to 1 Al and 1 Cu", "H*": "H to 1 Al and 1 Cu"}, "along_the_path": {"before": {"eV_against_the_top_on_the_structures_mesh": -0.13, "parting_Al1–H10_Å": 1.88, "bonded": "Al to 1 Al and 1 Cu; H to 1 Al"}, "top": {"eV_against_the_top_on_the_structures_mesh": 0.0, "parting_Al1–H10_Å": 2.77, "bonded": "Al to 1 Al and 1 Cu; H to 1 Al"}, "after": {"eV_against_the_top_on_the_structures_mesh": -0.27, "parting_Al1–H10_Å": 4.27, "bonded": "Al to 1 Al and 1 Cu; H to 1 Al and 1 Cu"}}, "at_the_top": {"bonds_to_the_slab_Å": {"Al1–Cu(s)": [2.41], "Al1–Al(s)": [3.04], "H10–Al(s)": [1.63]}, "own_bonds_Å": {"Al1–C2": 1.97, "Al1–C6": 1.97}, "bader_charge_e": -0.12, "bader_charges_e": {"Al1": 2.03, "C2": -0.73, "C6": -0.72}, "work_function_eV": {"clean": 4.6, "with_it": 4.58}, "d_band_centre_of_the_bonded_atoms_when_clean_eV": -3.3, "largest_move_of_a_slab_atom_Å": 0.11, "wavenumbers_cm-1": "205i 8 37 39 68 88 116 137 179 227 403 547 572 594 639 663 702 1166 1172 1388 1393 1394 1395 1658 2916 2917 2987 2990 2999 3004", "structure_Å": "Al1 0.00 0.00 2.02; C2 1.38 1.07 2.94; H3 1.22 1.05 4.03; H4 1.38 2.13 2.61; H5 2.39 0.68 2.74; C6 -1.26 -1.11 3.06; H7 -0.73 -1.63 3.88; H8 -2.02 -0.46 3.52; H9 -1.79 -1.87 2.46; H10 1.69 -2.13 1.45; Cu(s) -0.29 0.06 -0.37; Al(s) 1.31 -1.74 -0.09"}}, "doubts": ["Some of these results are doubtful; see the notes after them."], "notes_on_the_results": {"doubts": ["On PET-MAD the molecule broke as it landed in 21 of 112 tries, so it probably also has a faster way to split than this one."]}, "run_times": ["a search for a fragment's poses with the learned potential PET-MAD (82 atoms): 852 s on 16 vCPUs (Intel Xeon).", "a search for a step's saddles with the learned potential PET-MAD (82 atoms): 745 s on 16 vCPUs (AMD EPYC).", "rev-vdW-DF2 search for a saddle and its ends in our DFT code, with the learned potential PET-MAD choosing the steps, 2 runs (82 atoms): 263 to 900 s each on 16 vCPUs (AMD EPYC, Intel Xeon).", "rev-vdW-DF2 relaxation of a slab in our DFT code (72 atoms): 53 s on 16 vCPUs (Intel Xeon).", "rev-vdW-DF2 single point on a slab in our DFT code, with a search for lower electronic states, 3 runs (72 to 82 atoms): 18 to 276 s each on 16 vCPUs (AMD EPYC, Intel Xeon).", "r²SCAN+rVV10 single point on a slab in our DFT code, with a search for lower electronic states, 2 runs (72 to 82 atoms): 145 to 152 s each on 16 vCPUs (AMD EPYC, Intel Xeon).", "optB88-vdW single point on a slab in our DFT code, with a search for lower electronic states, 2 runs (72 to 82 atoms): 28 to 46 s each on 16 vCPUs (AMD EPYC, Intel Xeon).", "RPBE single point on a slab in our DFT code, with a search for lower electronic states, 2 runs (72 to 82 atoms): 21 to 33 s each on 16 vCPUs (AMD EPYC).", "searches for saddles and their ends with a learned potential, and not DFT (82 atoms): 27 s on one shared H100.", "rev-vdW-DF2 force constants of an adsorbate by finite differences in our DFT code, 2 runs (82 atoms): 347 to 525 s each on 16 vCPUs (AMD EPYC)."]}